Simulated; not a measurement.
{"reaction": "[Ce(SO₄)(H₂O)₇]²⁺ + SO₄²⁻ ⇌ [Ce(SO₄)₂(H₂O)₅] + 2 H₂O", "what": "Binding of SO₄²⁻, to give Ce(IV) with 2 × sulfate, at a net charge of 0", "ligand": {"name": "sulfate", "as_a_neutral_molecule": "H₂SO₄", "SMILES_without_its_movable_protons,_and_with_its_donors_numbered": "[O-:1]S([O-:2])(=[O:3])=[O:4]"}, "about": "An equilibrium in water at 25 °C and infinite dilution, of the sort that decides what wet etches, cleans and polishes dissolve and keep in solution. A complex here has one central atom, and is given in its lowest form found, with whatever number of bound waters that has. Ions and ligands are crossed to fill series, so many of these species would really precipitate, polymerise or react further, or form too slowly to be seen, and none of that is considered.", "series": ["Binding of SO₄²⁻, to give M(IV) with 2 × sulfate, at a net charge of 0", "Binding of L, with a charge of −2, to give Ce(IV) with 2 × L, at a net charge of 0", "Binding of SO₄²⁻, to give Ce(IV) with n × sulfate, at a net charge of +4 − 2n"], "method": {"solvent": "There are two models of the water, both inside a continuum. The fuller one gives each solute 12 explicit outer waters, beyond any that are bound to its centre. The other has no outer waters. The continuum has no hydrogen bonds, and hydrates small or highly charged ions too weakly, so without outer waters a reaction that neutralises charge is often too favourable by many powers of ten.", "structures": "The learned potential OrbMol-v2, with a cheap continuum and corrections from DFT, searched the number of bound waters, the donors, the protons' places, the shape and the conformation. The lowest forms were then relaxed in B3LYP-D4 by PySCF, in C-PCM water with SMD's radii, with def2-SVP on H to F, def2-TZVP on heavier atoms (less the main groups' f functions), and diffuse functions on N, chalcogens and halogens. They were ranked by their free energy in ωB97M-V, the main method, less 8 kJ/mol for each bound water, which is our estimate of its gain from outer waters. The lowest was given outer waters, as were any close second and any likely form with one or two more bound waters, which may last only among outer ones. The lowest of those was then taken, by that method and the potential's vibrations, or by DFT's own where those were in doubt. It's used in every method. The model with no outer waters uses the form from which that cluster was begun, which needn't be its own lowest. Except under its clusters, a species is described below as it is with no outer waters.", "outer_waters": "The learned potential searched about 250 arrangements of the outer waters on that form, and B3LYP-D4 relaxed the whole of the likeliest cluster in which the solute keeps its protons and ligands. Its vibrations are from one-sided differences of DFT's forces, less the potential's estimate of their anharmonic error. A solute X has the chemical potential of X(H₂O)₁₂, less that of (H₂O)₁₂ at a twelfth of the liquid's concentration. One minimum so stands for the liquid's many arrangements. Bound waters may come off as it relaxes, which leaves more than 12 outer ones, and those further ones are subtracted at water's own chemical potential. The solute's conformation isn't searched again among the waters, so it may keep an inner hydrogen bond that they would really open. A free ligand, or an ion with only water's ligands, usually has the mean of two or three independent searches. Any CCSD(T) value with outer waters is ωB97M-V's, plus what CCSD(T) changes in the reaction without them, in which each proton is for this counted as H₃O⁺ less H₂O. There is none if a species has another form among the waters.", "free_energies": "All methods share the terms for nuclear motion: a rigid rotor with B3LYP-D4's unscaled harmonic vibrations, from differences of its forces, with Grimme's free-rotor entropy for modes under about 100 cm⁻¹. Small imaginary wavenumbers, which waters' nearly free turns often give, count as real. The terms include the spin's multiplicity and the symmetry number, which for a complex and its clusters is that of its donors on the nearest ideal polyhedron, halved if it's chiral and its ligand isn't. A linear complex has the whole molecule's, if that is larger. Other forms, conformers and orbital degeneracy aren't counted. Solutes are at 1 mol/L, and water is the pure liquid.", "stand_ins": "So it searched again, with a closed-shell element standing in for the centre, for the forms and outer waters of [Ce(SO₄)(H₂O)₇]²⁺, and for the forms and outer waters of [Ce(SO₄)₂(H₂O)₅]. DFT relaxed both results with the real element, and the second was taken if it was clearly lower or a new form.", "energies": "Final energies are single points by PySCF, in the def2-TZVPD basis with density fitting, in SMD's continuum of water at 25 °C, with SMD18's radii for Br and I and at least 2 Å for each metal. Elements past Kr have def2's scalar-relativistic core potentials, and there is no other relativity, no spin–orbit coupling and no counterpoise correction. The second continuum is C-PCM, with 1.2 times the van der Waals radii (1.32 Å for H, and at least 2.4 Å for metals) and no surface tensions. The values in a vacuum are on the same structures. There most ions with two or more negative charges don't bind their last electrons, which only the basis holds in. Ce has def2-TZVP, with no diffuse functions.", "water": "With outer waters, a water molecule's chemical potential is the step from (H₂O)₁₂ to (H₂O)₁₃, by the means of about 16 searches of each. Without them, it's that of one molecule in the continuum, at 55.34 mol/L.", "properties": "Charges, spins and Wiberg's bond orders are of ωB97M-V's orbitals in SMD, in intrinsic atomic orbitals that are built on the free atoms' Hartree–Fock orbitals. The frontier levels are that calculation's too, where the lowest empty one is often a diffuse state, and the dipole is about the centre of mass.", "tests": "Of 464 species that were searched again with twice the starts, 13 came out over 14 kJ/mol lower with outer waters, which is 2.5 powers of ten in a constant, and 13 as much higher. The largest fall was 25 kJ/mol. Of 925 searches of outer waters on ions that had several, 1 ended over 25 kJ/mol above their middle one, or the lower of two. Such a stray is left out, but wouldn't be noticed in a complex with a ligand, which nearly always has only one. In 189 reactions with no outer waters, ωB97M-V/def2-QZVPPD was 2.9 kJ/mol from the main method on average (4.2% of their free energies' mean size). In 189 reactions with no outer waters, ωB97M-V by Psi4 was 0.9 kJ/mol from the main method on average (1.3% of their free energies' mean size).", "runs": "The runs below include those on rival forms, whose warnings needn't apply to the forms that are used."}, "results": [{"model": "with 12 outer waters", "equation": "[Ce(SO₄)(H₂O)₇]²⁺ + SO₄²⁻ ⇌ [Ce(SO₄)₂(H₂O)₅] + 2 H₂O", "known_error": "Against 553 binding constants that were measured, or follow from measured constants, ωB97M-V's values with 12 outer waters were 2.5 powers of ten off on average (50% of their mean size), with a mean error of +1.8. The other methods' average misses were: PBE0-D3(BJ) 3.3, r²SCAN-D4 2.9, CCSD(T) 2.5 (on 131). Between like-charged cases that differ only in the ion or the ligand, the 2741 changes were off by 67% of their measured mean size, and 92% of the 1754 of a power of ten or more had the right sign. Within one oxidation state, the 2708 changes were off by 67% of their measured mean size, and 92% of the 1736 of a power of ten or more had the right sign. The check of ωB97M-V, whose marks were 2 powers of ten, 50% and 85%, was missed. For the 270 with a ligand that we class, like this one, as binding by one donor, the mean error was +0.3, with a standard deviation of 1.9. For the 77 with this case's charges, the mean error was +2.1, with a standard deviation of 2.1. For the 24 with this ligand, the mean error was +0.9, with a standard deviation of 1.7. Too few have this ion to give an error for those.", "scatter": "Independent searches of one solute's outer waters scatter by about 6 kJ/mol, which here is a standard deviation of about 1.5 in the value.", "log₁₀ K of binding": {"ωB97M-V": 7.0, "PBE0-D3(BJ)": 10.1, "r²SCAN-D4": 9.1}, "agreement": "The 3 methods agree in sign, and span 3.1, or 44% of ωB97M-V's value. They share the structures and the model of the water, whose errors aren't in that spread."}, {"model": "with no outer waters", "equation": "[Ce(SO₄)(H₂O)₇]²⁺ + SO₄²⁻ ⇌ [Ce(SO₄)₂(H₂O)₅] + 2 H₂O", "known_error": "Against 553 binding constants that were measured, or follow from measured constants, ωB97M-V's values with no outer waters were 9.3 powers of ten off on average (185% of their mean size), with a mean error of +9.3. The other methods' average misses were: PBE0-D3(BJ) 10.0, r²SCAN-D4 10.1, LC-ωPBE-D3(BJ) 10.4, CCSD(T) 9.1 (on 188). Between like-charged cases that differ only in the ion or the ligand, the 2741 changes were off by 121% of their measured mean size, and 93% of the 1754 of a power of ten or more had the right sign. Within one oxidation state, the 2708 changes were off by 120% of their measured mean size, and 93% of the 1736 of a power of ten or more had the right sign. The check of ωB97M-V, whose marks were 2 powers of ten, 50% and 85%, was missed. For the 270 with a ligand that we class, like this one, as binding by one donor, the mean error was +6.9, with a standard deviation of 5.1. For the 77 with this case's charges, the mean error was +10.2, with a standard deviation of 3.4. For the 24 with this ligand, the mean error was +8.6, with a standard deviation of 3.5. Too few have this ion to give an error for those.", "log₁₀ K of binding": {"ωB97M-V": 16.7, "PBE0-D3(BJ)": 18.0, "r²SCAN-D4": 18.6, "LC-ωPBE-D3(BJ)": 17.5}, "agreement": "The 4 methods agree in sign, and span 1.9, or 11% of ωB97M-V's value. They share the structures and the model of the water, whose errors aren't in that spread.", "in_another_continuum": {"ωB97M-V in C-PCM": 27.9}}], "free_energy's_parts_kJ_per_mol": {"ωB97M-V energy in a vacuum": -1707.9, "ωB97M-V SMD solvation": 1626.7, "B3LYP-D4 nuclear motion, with spin and symmetry": -14.1, "total with no outer waters": -95.3, "ωB97M-V change to the model with outer waters": 55.1, "total with 12 outer waters": -40.2}, "species": [{"species": "[Ce(SO₄)(H₂O)₇]²⁺", "spin": "singlet", "coordination_number": 9, "shape": "tricapped trigonal prismatic", "bonds_to_the_centre": [{"donor": "sulfuryl O of SO₄", "B3LYP-D4_lengths_Å": [2.323, 2.353], "ωB97M-V_bond_orders": [0.7, 0.65]}, {"donor": "H₂O", "B3LYP-D4_lengths_Å": [2.462, 2.463, 2.463, 2.476, 2.488, 2.497, 2.499], "ωB97M-V_bond_orders": [0.42, 0.42, 0.42, 0.41, 0.41, 0.39, 0.39]}], "ωB97M-V_charges_e": {"Ce": 1.45, "SO₄": -1.1, "H₂O, on average": 0.24}, "most_positive_proton": {"on": "O", "ωB97M-V_charge_e": 0.441, "B3LYP-D4_bond_length_Å": 0.972}, "ωB97M-V_levels_eV": {"highest filled": -10.841, "lowest empty": -2.971}, "ωB97M-V_dipole_D": 32.45, "ωB97M-V_SMD_solvation_energy_kJ_per_mol": -1174.5, "B3LYP-D4_zero_point_energy_kJ_per_mol": 494.8, "symmetry_number": 0.5, "searched": {"relaxations by the learned potential": 880, "constitutions ranked by DFT": 81, "forms that DFT began to relax": 23}, "other_forms": [{"form": "[Ce(SO₄)(H₂O)₇]²⁺", "spin": "singlet", "shape": "square antiprismatic", "donors": {"sulfuryl O of SO₄": 1, "H₂O": 7}, "free_energy_above_it_with_no_outer_waters_kJ_per_mol": {"ωB97M-V": 3.5, "PBE0-D3(BJ)": -6.5, "r²SCAN-D4": 1.2, "LC-ωPBE-D3(BJ)": -2.9}}, {"form": "[Ce(SO₄)(H₂O)₆]²⁺", "spin": "singlet", "shape": "dodecahedral", "donors": {"sulfuryl O of SO₄": 2, "H₂O": 6}, "free_energy_above_it_with_no_outer_waters_kJ_per_mol": {"ωB97M-V": 8.6, "PBE0-D3(BJ)": 1.6, "r²SCAN-D4": 11.0, "LC-ωPBE-D3(BJ)": 0.1}}], "forms_compared_with_outer_waters": {"about": "Each is from its own search, and as DFT left it. Their free energies are by ωB97M-V and B3LYP-D4's vibrations, since the learned potential's were in doubt here.", "forms": [{"form": "[Ce(SO₄)(H₂O)₇]²⁺", "spin": "singlet", "shape": "tricapped trigonal prismatic", "donors": {"sulfuryl O of SO₄": 2, "H₂O": 7}, "free_energy_kJ_per_mol": 0}, {"form": "[Ce(SO₄)(H₂O)₇]²⁺", "spin": "singlet", "shape": "square antiprismatic", "donors": {"sulfuryl O of SO₄": 1, "H₂O": 7}, "free_energy_kJ_per_mol": 5}]}, "its_clusters_with_outer_waters": [{"hydrogen_bonds_given_to_the_outer_waters": 12, "hydrogen_bonds_taken_from_them": 5, "ωB97M-V_charge_on_them_e": 0.68, "B3LYP-D4_bonds_to_the_centre_Å": {"sulfuryl O of SO₄": [2.396, 2.397], "H₂O": [2.384, 2.435, 2.457, 2.475, 2.484, 2.499, 2.546]}, "ωB97M-V_chemical_potential_less_that_with_no_outer_waters_kJ_per_mol": -36.8}]}, {"species": "SO₄²⁻", "spin": "singlet", "ωB97M-V_most_negative_donor's_charge_e": -1.14, "ωB97M-V_levels_eV": {"highest filled": -9.054, "lowest empty": 1.174}, "ωB97M-V_dipole_D": 0.01, "ωB97M-V_SMD_solvation_energy_kJ_per_mol": -984.4, "B3LYP-D4_zero_point_energy_kJ_per_mol": 39.5, "symmetry_number": 12, "searched": {"relaxations by the learned potential": 176, "constitutions ranked by DFT": 1, "forms that DFT began to relax": 1}, "its_clusters_with_outer_waters": [{"hydrogen_bonds_given_to_the_outer_waters": 0, "hydrogen_bonds_taken_from_them": 10, "ωB97M-V_charge_on_them_e": -0.57, "ωB97M-V_chemical_potential_less_that_with_no_outer_waters_kJ_per_mol": -30.4}, {"hydrogen_bonds_given_to_the_outer_waters": 0, "hydrogen_bonds_taken_from_them": 9, "ωB97M-V_charge_on_them_e": -0.55, "ωB97M-V_chemical_potential_less_that_with_no_outer_waters_kJ_per_mol": -24.2}, {"hydrogen_bonds_given_to_the_outer_waters": 0, "hydrogen_bonds_taken_from_them": 10, "ωB97M-V_charge_on_them_e": -0.57, "ωB97M-V_chemical_potential_less_that_with_no_outer_waters_kJ_per_mol": -30.1}]}, {"species": "[Ce(SO₄)₂(H₂O)₅]", "spin": "singlet", "coordination_number": 9, "shape": "distorted capped square antiprismatic", "bonds_to_the_centre": [{"donor": "sulfuryl O of SO₄", "B3LYP-D4_lengths_Å": [2.346, 2.346, 2.381, 2.389], "ωB97M-V_bond_orders": [0.64, 0.65, 0.58, 0.58]}, {"donor": "H₂O", "B3LYP-D4_lengths_Å": [2.499, 2.5, 2.509, 2.531, 2.548], "ωB97M-V_bond_orders": [0.38, 0.38, 0.37, 0.37, 0.35]}], "ωB97M-V_charges_e": {"Ce": 1.34, "SO₄, on average": -1.18, "H₂O, on average": 0.2}, "most_positive_proton": {"on": "O", "ωB97M-V_charge_e": 0.436, "B3LYP-D4_bond_length_Å": 0.972}, "ωB97M-V_levels_eV": {"highest filled": -10.54, "lowest empty": -2.411}, "ωB97M-V_dipole_D": 35.21, "ωB97M-V_SMD_solvation_energy_kJ_per_mol": -470.6, "B3LYP-D4_zero_point_energy_kJ_per_mol": 410.7, "symmetry_number": 0.5, "searched": {"relaxations by the learned potential": 1232, "constitutions ranked by DFT": 116, "forms that DFT began to relax": 20}, "other_forms": [{"form": "[Ce(SO₄)₂(H₂O)₆]", "spin": "singlet", "shape": "capped square antiprismatic", "donors": {"sulfuryl O of SO₄": 3, "H₂O": 6}, "free_energy_above_it_with_no_outer_waters_kJ_per_mol": {"ωB97M-V": 6.8, "PBE0-D3(BJ)": 4.6, "r²SCAN-D4": 3.6, "LC-ωPBE-D3(BJ)": 9.1}}, {"form": "[Ce(SO₄)₂(H₂O)₄]", "spin": "singlet", "shape": "dodecahedral", "donors": {"sulfuryl O of SO₄": 4, "H₂O": 4}, "free_energy_above_it_with_no_outer_waters_kJ_per_mol": {"ωB97M-V": 8.3, "PBE0-D3(BJ)": 1.5, "r²SCAN-D4": 8.4, "LC-ωPBE-D3(BJ)": -0.3}}], "B3LYP-D4_harmonic_wavenumbers_cm⁻¹": "34 46 61 72 81 96 99 111 117 123 127 139 142 147 153 176 184 188 196 211 216 219 231 240 246 249 259 270 275 328 384 393 395 398 462 476 478 488 495 524 549 553 589 591 609 614 634 683 696 892 899 924 930 1103 1119 1216 1218 1561 1564 1567 1576 1578 3592 3600 3740 3740 3743 3784 3795 3821 3823 3826", "B3LYP-D4_atoms_Å": "Ce 0.000 0.000 0.000; O 1.009 0.164 2.151; S -0.204 0.571 2.974; O -1.292 0.428 1.910; O -0.428 -0.332 4.083; O -0.090 1.976 3.355; O -0.056 -2.192 0.949; S -1.132 -2.823 0.080; O -1.594 -1.579 -0.684; O -0.524 -3.762 -0.859; O -2.206 -3.382 0.872; O 0.194 2.489 0.505; O 1.160 -1.543 -1.637; O 2.451 0.480 -0.106; O 0.371 1.141 -2.203; O -2.113 1.116 -0.732; H 0.151 2.699 1.460; H 1.037 2.857 0.193; H 2.110 -1.620 -1.448; H 0.814 -2.460 -1.638; H 2.776 1.000 -0.859; H 2.771 0.932 0.693; H 1.222 0.982 -2.644; H 0.244 2.104 -2.205; H -2.027 2.079 -0.832; H -2.469 0.793 -1.576", "forms_compared_with_outer_waters": {"about": "Each is from its own search, and as DFT left it. Their free energies are by ωB97M-V and the learned potential's vibrations, and are unsure by about 10 kJ/mol. ", "forms": [{"form": "[Ce(SO₄)₂(H₂O)₅]", "spin": "singlet", "shape": "capped square antiprismatic", "donors": {"sulfuryl O of SO₄": 4, "H₂O": 5}, "free_energy_kJ_per_mol": 0}, {"form": "[Ce(SO₄)₂(H₂O)₆]", "spin": "singlet", "shape": "capped square antiprismatic", "donors": {"sulfuryl O of SO₄": 3, "H₂O": 6}, "free_energy_kJ_per_mol": 24}]}, "its_clusters_with_outer_waters": [{"hydrogen_bonds_given_to_the_outer_waters": 8, "hydrogen_bonds_taken_from_them": 6, "ωB97M-V_charge_on_them_e": 0.34, "B3LYP-D4_bonds_to_the_centre_Å": {"sulfuryl O of SO₄": [2.4, 2.407, 2.412, 2.437], "H₂O": [2.414, 2.432, 2.461, 2.47, 2.641]}, "ωB97M-V_chemical_potential_less_that_with_no_outer_waters_kJ_per_mol": -28.1}], "the_first_cluster's_B3LYP-D4_atoms_Å": "Ce 0.000 0.000 0.000; O 1.060 -0.156 2.155; S -0.113 0.152 3.082; O -1.178 0.468 2.052; O -0.468 -0.999 3.888; O 0.196 1.334 3.888; O -0.532 -2.195 0.916; S -1.738 -2.560 0.071; O -1.927 -1.251 -0.694; O -1.377 -3.618 -0.873; O -2.895 -2.864 0.886; O 0.670 2.323 0.462; O 0.758 -1.924 -1.643; O 2.398 -0.026 -0.276; O 0.294 1.019 -2.189; O -1.920 1.506 -0.384; H 1.233 2.544 1.247; H 1.119 2.740 -0.318; H 1.649 -2.274 -1.391; H 0.156 -2.696 -1.591; H 2.709 0.150 -1.206; H 2.962 0.550 0.325; H 0.445 0.450 -2.981; H 0.936 1.769 -2.217; H -1.659 2.414 -0.163; H -2.308 1.545 -1.307; O 5.264 -0.691 2.377; H 5.761 -1.169 1.695; H 4.475 -1.261 2.574; O 2.144 2.819 2.694; H 1.503 2.369 3.292; H 2.218 3.733 3.005; O 4.488 2.932 -1.011; H 5.032 2.415 -1.624; H 4.414 2.374 -0.199; O 1.723 -3.878 1.376; H 0.900 -3.363 1.243; H 2.278 -3.630 0.608; O 1.921 3.150 -1.789; H 1.764 4.031 -2.160; H 2.890 3.101 -1.563; O -3.019 1.553 -2.816; H -2.772 0.659 -3.168; H -2.571 2.188 -3.395; O 3.339 0.326 -2.777; H 2.731 -0.149 -3.366; H 3.203 1.262 -2.998; O 3.996 1.425 1.225; H 3.447 1.901 1.887; H 4.510 0.723 1.699; O 2.968 -1.986 3.022; H 2.623 -2.754 2.510; H 2.337 -1.274 2.783; O -2.322 -0.994 -3.476; H -2.192 -1.212 -2.530; H -1.416 -0.985 -3.848; O 3.189 -2.674 -0.677; H 3.242 -1.746 -0.364; H 3.969 -2.821 -1.233; O 0.433 -0.874 -4.106; H 0.700 -1.460 -3.359; H 1.011 -1.081 -4.855"}], "run_times": ["a search by a learned potential (OrbMol-v2, with a cheap continuum), with single points by B3LYP-D4 in C-PCM water in PySCF, 2 runs (30 to 35 atoms): 660 to 1,389 s each on 16 vCPUs (AMD EPYC, Intel Xeon).", "relaxation of the likeliest forms by B3LYP-D4 in C-PCM water, in PySCF, 8 runs (24 to 32 atoms): 563 to 2,866 s each on 16 vCPUs (AMD EPYC, Intel Xeon).", "a search by a learned potential (OrbMol-v2, with a cheap continuum), with single points and forces by B3LYP-D4 in C-PCM water in PySCF, 4 runs (30 to 32 atoms): 1,096 to 2,373 s each on 16 vCPUs (AMD EPYC, Intel Xeon).", "a search by a learned potential (OrbMol-v2, with a cheap continuum and a closed-shell stand-in for the centre), with single points and forces by B3LYP-D4 in C-PCM water in PySCF, 2 runs (30 to 32 atoms): 1,492 to 3,785 s each on 16 vCPUs (AMD EPYC, Intel Xeon).", "a search by a learned potential (OrbMol-v2, with a cheap continuum), with single points by B3LYP-D4 in C-PCM water in PySCF, 2 runs (3 to 5 atoms): 18 to 42 s each on 8 vCPUs (AMD EPYC).", "relaxation of the likeliest forms by B3LYP-D4 in C-PCM water, in PySCF, 2 runs (3 to 5 atoms): 17 to 28 s each on 4 vCPUs (AMD EPYC).", "vibrations by B3LYP-D4 in C-PCM water, in PySCF, 2 runs (3 to 5 atoms): 5 to 33 s each on 4 vCPUs (AMD EPYC).", "def2-TZVPD single points in PySCF, in four functionals in SMD water, and in ωB97M-V also in C-PCM and a vacuum, 2 runs (3 to 5 atoms): 11 to 78 s each on 4 vCPUs (AMD EPYC).", "def2-TZVPD single points in PySCF, in four functionals in SMD water, and in ωB97M-V also in C-PCM and a vacuum, 15 runs (23 to 30 atoms): 890 to 2,370 s each on 8 vCPUs (AMD EPYC, Intel Xeon).", "vibrations by B3LYP-D4 in C-PCM water, in PySCF, 4 runs (26 to 29 atoms): 1,138 to 2,241 s each on 32 vCPUs (AMD EPYC, Intel Xeon).", "vibrations by B3LYP-D4 in C-PCM water, in PySCF, 2 runs (23 to 24 atoms): 1,722 to 1,737 s each on 16 vCPUs (AMD EPYC, Intel Xeon).", "a search of outer waters by a learned potential (OrbMol-v2, with a cheap continuum), 7 runs (41 to 65 atoms): 677 to 1,839 s each on 32 vCPUs (AMD EPYC, Intel Xeon).", "relaxation with outer waters by B3LYP-D4 in C-PCM water, in PySCF, 8 runs (62 to 65 atoms): 1,363 to 4,468 s each on 32 vCPUs (AMD EPYC, Intel Xeon).", "a search of outer waters by a learned potential (OrbMol-v2, with a cheap continuum), with a closed-shell stand-in for the centre, 4 runs (62 to 65 atoms): 1,389 to 2,265 s each on 32 vCPUs (AMD EPYC, Intel Xeon).", "def2-TZVPD single points in PySCF, in three functionals in SMD water, 2 runs (63 atoms): 2,254 to 2,292 s each on 32 vCPUs (AMD EPYC, Intel Xeon).", "vibrations with outer waters by B3LYP-D4 in C-PCM water, in PySCF, 16 runs (41 to 63 atoms): 1,433 to 8,098 s each on 32 vCPUs (AMD EPYC, Intel Xeon).", "relaxation with outer waters by B3LYP-D4 in C-PCM water, in PySCF, 3 runs (41 atoms): 546 to 850 s each on 16 vCPUs (AMD EPYC, Intel Xeon).", "def2-TZVPD single points in PySCF, in three functionals in SMD water, 3 runs (41 atoms): 486 to 652 s each on 16 vCPUs (AMD EPYC).", "def2-TZVPD single points in PySCF, in four functionals in SMD water, and in ωB97M-V also in C-PCM and a vacuum, 4 runs (29 to 32 atoms): 1,020 to 1,631 s each on 16 vCPUs (AMD EPYC, Intel Xeon).", "def2-TZVPD single points in PySCF, in three functionals in SMD water, 2 runs (62 to 65 atoms): 1,825 to 2,121 s each on 60 vCPUs (Intel Xeon)."]}